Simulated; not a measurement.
{"formula": "Sc8GeAs5", "space_group": "I-4", "property": "orbital make-up of the electronic states", "method": {"name": "r²SCAN, with Löwdin's projections of the states", "program": "our DFT code", "known_error": "In our tests on 61 crystals, our DFT code and VASP agreed within 0.05 eV on a centre and 1 point on a share nine times in ten, but another choice of orbitals often changes a share by 10 to 60% of itself, and typically moves a centre by 0.1 eV, or by 0.3 for an early metal's d and 0.7 for a metal's p."}, "notes": ["Our DFT code projects the states on free atoms' orbitals, made orthogonal by Löwdin's method, and our own script averages over energy, so counts and shares are approximate.", "A shell's centre is the mean energy of the middle 80% of its filled states, over all its element's atoms, and its marks are the means around their 10% and 90% points. Its count includes its share of the bonds, so a formally empty shell has one too.", "Energies are from the Fermi level, and states are counted down to −17 eV. A shell may have gaps between its marks, so its centre is a mean and needn't be a level. Weight in a distant band can pull a mark far out, and the centre too.", "Densities of states are of both spins, and are converged to about 5%, except beside narrow peaks and in dips. Those at the Fermi level are averaged over about 0.1 eV, so beside a steep edge they take in its tail.", "The rest of the states lies in shells that aren't named, such as most elements' outer s, or in no orbital, as between the atoms. Most metals' empty p shells aren't projected on, so their neighbours' counts and shares take in part of that weight.", "The d shell of Sc is wide enough to take in part of the neighbours' states, so its weight in the filled states and at the Fermi level can be too high."], "caution": "The crystal's structure or ground state is in some doubt; see the notes after the results.", "values": {"filled_shells": {"Sc 3d": {"electrons_per_atom": 1.9, "centre_eV": -2.4, "lower_mark_eV": null, "upper_mark_eV": -0.3}, "Ge 4s": {"electrons_per_atom": 1.4, "centre_eV": -8.9, "lower_mark_eV": -9.0, "upper_mark_eV": -7.2}, "Ge 4p": {"electrons_per_atom": 3.4, "centre_eV": -2.46, "lower_mark_eV": -4.6, "upper_mark_eV": -1.5}, "As 4s": {"electrons_per_atom": 1.6, "centre_eV": -11.61, "lower_mark_eV": -12.2, "upper_mark_eV": -10.3}, "As 4p": {"electrons_per_atom": 4.1, "centre_eV": -3.61, "lower_mark_eV": -5.1, "upper_mark_eV": -2.2}}, "states_at_the_fermi_level_per_eV_per_atom": 0.62, "mean_states_per_eV_per_atom_in_ranges_from_the_fermi_level": {"−1.5 to 0 eV": 0.29, "−0.3 to 0 eV": 0.45, "0 to 0.3 eV": 0.77, "0 to 1.5 eV": 0.77}, "shares_at_the_fermi_level_percent": {"Sc 3d": 85, "As 4p": 6, "Ge 4p": 2, "the rest": 7}, "states_at_the_fermi_level_per_eV_per_atom_of_its_element": {"Sc 3d": 0.93, "Ge 4s": 0.006, "Ge 4p": 0.15, "As 4s": 0.005, "As 4p": 0.096}}, "structure": {"cell": {"a": 8.192, "c": 8.198}, "sites": [["Sc", "8g", 0.0687, 0.1799, 0.3043], ["Sc", "8g", 0.07, 0.3185, 0.9441], ["Ge", "2a", 0, 0, 0], ["As", "2c", 0, 0.5, 0.25], ["As", "8g", 0.124, 0.2503, 0.6242]], "relaxed_in": "r²SCAN", "starting_structure": "a calculated one from the Alexandria database"}, "ground_state": {"method": "r²SCAN", "program": "our DFT code", "energy_above_hull_meV_per_atom": 52, "magnetic_order": "ferromagnetic"}, "notes_on_the_results": {"notes": ["Part of Sc 3d lies far down, among the s bands, which pull its lower mark down to −6.9 eV, so that isn't given as a value.", "Within 1.5 eV of the Fermi level the density of states, per eV and atom and averaged over about 0.1 eV, is highest (1.14) at the upper end of that range. Within 1.5 eV of the Fermi level it is lowest (0.025) at −0.90 eV.", "The remaining notes are on the crystal's structure and ground state.", "DFT often gives a metal weak moments that the real one lacks, so this one's may not be real."]}, "run_times": {"this_property": ["Our DFT code, r²SCAN single point with density of states (14 atoms, 6×6×6 k-mesh, 12×12×12 k-mesh for the density of states, spin-polarised): 2.2 min on 16 vCPUs (AMD EPYC)."]}}